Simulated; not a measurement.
{"formula": "NaAsBr4", "space_group": "C2/c", "property": "one free layer's structure and bands, and the energy to peel it off the crystal", "method": {"name": "r²SCAN+rVV10, with HSE06 for the gap that is marked so", "program": "dft", "known_error": "In our tests its exfoliation energies lay within the wide scatter of measurements for three crystals and 35% under the one measurement for a fourth, the gaps of 11 monolayers were on average a fifth narrower than tunnelling spectra give on a substrate (which itself narrows them), and the ionisation energies of three dichalcogenides were within 0.15 eV of the usual values on a substrate, so that with the narrow gaps their affinities came out 0.4 to 0.6 eV too large, while wide-gap BN's ionisation energy was 1.5 eV too small. Those tests were all without HSE06."}, "notes": ["Here k is in the reciprocal vectors of the layer's cell.", "The layer's values leave out spin–orbit coupling.", "The shortest contact between the crystal's layers is Br–Br.", "The layer was relaxed with about 14 Å of vacuum between its images, keeping its symmetry, and wasn't tested for distortions or unstable vibrations. Its cell is converged to about 0.3% by its stress, with any steps made between relaxations in fixed cells.", "The space group and the ground state are the bulk crystal's, as are the sizes of the errors in the later notes, though their warnings about the method hold for the layer too.", "The remaining notes are on the crystal's structure and ground state.", "The gap of a halide in r²SCAN+rVV10 is typically 25 to 35% too narrow, by our tests."], "caution": "Some of these results are doubtful; see the notes after them.", "values": {"exfoliation_energy_meV_per_Å2": 12.6, "exfoliation_energy_meV_per_atom": 48, "layer_band_gap_eV": 3.19, "layer_gap_is_direct": null, "layer_least_direct_gap_eV": 3.2, "layer_least_direct_gap_at": "k = (0, 0.5)", "layer_band_gap_hse06_eV": 3.74, "layer_ionisation_energy_eV": 7.09, "layer_electron_affinity_eV": 3.9, "layer_magnetic_order": "none", "layer_thickness_between_outermost_nuclei_Å": 5.91, "layer_strain_when_freed_percent": {"least": -1.4, "greatest": 1.5}, "layer_spacing_in_the_crystal_Å": 7.73, "shortest_contact_between_layers_Å": 3.84}, "structure": {"free_layer": {"layer_group_in_its_standard_setting": "p112/a", "cell": {"a": 6.898, "b": 6.973, "gamma": 107.58}, "columns": ["element", "x", "y", "height_Å"], "atoms": [["Na", 0.75, 0.0, -1.172], ["Na", 0.25, 0.0, 1.172], ["As", 0.25, 0.5, -1.314], ["As", 0.75, 0.5, 1.314], ["Br", 0.0312, 0.288, -2.954], ["Br", 0.4688, 0.712, -2.954], ["Br", 0.0173, 0.7434, -0.968], ["Br", 0.4827, 0.2566, -0.968], ["Br", 0.5173, 0.7434, 0.968], ["Br", 0.9827, 0.2566, 0.968], ["Br", 0.5312, 0.288, 2.954], ["Br", 0.9688, 0.712, 2.954]], "relaxed_in": "r²SCAN+rVV10"}, "bulk_crystal": {"cell": {"a": 8.19, "b": 15.457, "c": 6.804, "beta": 124.68}, "sites": [["Na", "4e", 0, 0.0786, 0.25], ["As", "4e", 0, 0.5844, 0.25], ["Br", "8f", 0.2017, 0.309, 0.7223], ["Br", "8f", 0.2461, 0.4385, 0.2247]], "relaxed_in": "r²SCAN+rVV10", "starting_structure": "a calculated one from the Alexandria database"}}, "ground_state": {"method": "r²SCAN+rVV10", "program": "dft", "energy_above_hull_meV_per_atom": 37, "magnetic_order": "none"}, "notes_on_the_results": {"notes": ["The layer's gap comes out indirect, with its valence top at a point near k = (0.06, 0.31) and its conduction bottom at k = (0, 0.5), but by under 0.1 eV, too little for the method to settle.", "In HSE06, by the DFT code, at the same positions and without spin–orbit coupling, the layer's gap is 3.74 eV, direct or nearly so. The crystal's gap in HSE06 is 3.50 eV."]}, "run_times": {"this_property": ["r²SCAN+rVV10 single point, 6 runs (12 atoms): from 12 s (4×4×4 k-mesh) to 17 s (16 k-points, cell with vacuum) on 4 vCPUs (Intel Xeon), summing to 94 s.", "r²SCAN+rVV10 single point, 2 runs (12 atoms, 4×4×4 k-mesh): 6 s each on 16 vCPUs (Intel Xeon).", "r²SCAN+rVV10 relaxation in a fixed cell, 5 runs (12 atoms, 16 k-points, cell with vacuum): from 8 s (4 steps) to 15 s (5 steps) on 16 vCPUs, summing to 58 s.", "r²SCAN+rVV10 single point with band energies, 2 runs (12 atoms, 16 k-points, cell with vacuum): 13 s (bands at 30 k-points) and 16 s (bands at 41 k-points) on 16 vCPUs (Intel Xeon).", "HSE06 single point with band energies (12 atoms, 9 k-points, bands at 2 k-points, cell with vacuum): 21 s on 32 vCPUs (Intel Xeon).", "HSE06 single point with band energies (12 atoms, 36 k-points, bands at 4 k-points): 22 s on 16 vCPUs (Intel Xeon).", "Together these used 50 vCPU-minutes."]}}